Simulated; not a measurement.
{"formula": "C10H22O4", "space_group": "P2_1/c", "property": "electric field gradients and quadrupole couplings", "method": {"name": "r²SCAN+rVV10", "program": "dft", "known_error": "In our tests on 74 crystals, 83 quadrupole couplings of various elements lay typically 10% from the measured ones, and within 25% four times in five, though small ones can be far off."}, "notes": ["The gradients are for atoms at rest. Vzz is the tensor's principal value of largest size. A coupling is the size of eQVzz/h, for the isotope's tabulated quadrupole moment Q (Stone, IAEA, INDC(NDS)-0833, 2021). A site's number counts its element's sites in the structure's order.", "Our tests had no ²H. Where water or a CH₃, NH₃ or NH₄ group turns, a measured coupling is an average, and can be far smaller.", "The remaining notes are on the crystal's structure and ground state.", "In a crystal of molecules, the gap in r²SCAN+rVV10 was typically 35 to 45% narrower than by G₀W₀ in our tests."], "caution": "Some of these results are doubtful; see the notes after them.", "structure": {"cell": {"a": 8.378, "b": 6.804, "c": 9.488, "beta": 101.62}, "sites": [["C", "4e", 0.0171, 0.1059, 0.4815], ["C", "4e", 0.1252, 0.7036, 0.1211], ["C", "4e", 0.2804, 0.721, 0.0632], ["C", "4e", 0.4197, 0.6844, 0.6697], ["C", "4e", 0.4177, 0.2054, 0.8771], ["H", "4e", 0.0188, 0.6261, 0.7379], ["H", "4e", 0.0673, 0.1496, 0.0985], ["H", "4e", 0.1209, 0.1074, 0.4266], ["H", "4e", 0.1512, 0.6157, 0.22], ["H", "4e", 0.2564, 0.6962, 0.462], ["H", "4e", 0.3172, 0.5729, 0.0377], ["H", "4e", 0.3182, 0.1392, 0.7997], ["H", "4e", 0.3916, 0.5296, 0.6834], ["H", "4e", 0.3875, 0.1393, 0.3857], ["H", "4e", 0.4279, 0.7474, 0.2757], ["H", "4e", 0.4208, 0.1382, 0.9823], ["O", "4e", 0.0598, 0.2087, 0.6142], ["O", "4e", 0.0734, 0.6053, 0.6569]], "relaxed_in": "r²SCAN+rVV10", "starting_structure": "a measured one from the Crystallography Open Database"}, "values": {"sites": {"C1": {"Vzz_1e21_V_per_m2": 3.61, "asymmetry": 0.08}, "C2": {"Vzz_1e21_V_per_m2": 3.69, "asymmetry": 0.14}, "C3": {"Vzz_1e21_V_per_m2": -0.33, "asymmetry": 0.94}, "C4": {"Vzz_1e21_V_per_m2": -0.57, "asymmetry": 0.7}, "C5": {"Vzz_1e21_V_per_m2": 0.5, "asymmetry": 0.45}, "H1": {"Vzz_1e21_V_per_m2": 3.33, "asymmetry": 0.19, "isotope": "2H", "quadrupole_coupling_size_MHz": 0.23, "highest_NQR_line_MHz": 0.183}, "H2": {"Vzz_1e21_V_per_m2": 3.44, "asymmetry": 0.14, "isotope": "2H", "quadrupole_coupling_size_MHz": 0.238, "highest_NQR_line_MHz": 0.187}, "H3": {"Vzz_1e21_V_per_m2": 2.54, "asymmetry": 0.04, "isotope": "2H", "quadrupole_coupling_size_MHz": 0.176, "highest_NQR_line_MHz": 0.134}, "H4": {"Vzz_1e21_V_per_m2": 2.61, "asymmetry": 0.04, "isotope": "2H", "quadrupole_coupling_size_MHz": 0.18, "highest_NQR_line_MHz": 0.137}, "H5": {"Vzz_1e21_V_per_m2": 2.73, "asymmetry": 0.02, "isotope": "2H", "quadrupole_coupling_size_MHz": 0.189, "highest_NQR_line_MHz": 0.143}, "H6": {"Vzz_1e21_V_per_m2": 2.73, "asymmetry": 0.04, "isotope": "2H", "quadrupole_coupling_size_MHz": 0.189, "highest_NQR_line_MHz": 0.143}, "H7": {"Vzz_1e21_V_per_m2": 2.79, "asymmetry": 0.03, "isotope": "2H", "quadrupole_coupling_size_MHz": 0.193, "highest_NQR_line_MHz": 0.146}, "H8": {"Vzz_1e21_V_per_m2": 2.77, "asymmetry": 0.01, "isotope": "2H", "quadrupole_coupling_size_MHz": 0.191, "highest_NQR_line_MHz": 0.144}, "H9": {"Vzz_1e21_V_per_m2": 2.8, "asymmetry": 0.03, "isotope": "2H", "quadrupole_coupling_size_MHz": 0.193, "highest_NQR_line_MHz": 0.147}, "H10": {"Vzz_1e21_V_per_m2": 2.72, "asymmetry": 0.03, "isotope": "2H", "quadrupole_coupling_size_MHz": 0.188, "highest_NQR_line_MHz": 0.142}, "H11": {"Vzz_1e21_V_per_m2": 2.81, "asymmetry": 0.02, "isotope": "2H", "quadrupole_coupling_size_MHz": 0.194, "highest_NQR_line_MHz": 0.147}, "O1": {"Vzz_1e21_V_per_m2": -16.4, "asymmetry": 0.91, "Vzz_axis": "at 88° to the line to its nearest atom, an H", "isotope": "17O", "quadrupole_coupling_size_MHz": 10.1, "highest_NQR_line_MHz": 2.72}, "O2": {"Vzz_1e21_V_per_m2": -16.4, "asymmetry": 0.86, "Vzz_axis": "at 90° to the line to its nearest atom, an H", "isotope": "17O", "quadrupole_coupling_size_MHz": 10.2, "highest_NQR_line_MHz": 2.75}}}, "ground_state": {"method": "r²SCAN+rVV10", "program": "dft", "energy_above_hull_meV_per_atom": 103, "magnetic_order": "none"}, "notes_on_the_results": {"notes": ["By Löwdin's projections, O1's p orbital along the axis of Vzz holds 1.92 electrons, and the two across it 1.50 each on average; O2's p orbital along the axis of Vzz holds 1.93 electrons, and the two across it 1.50 each on average. These counts move charge from anions to cations, so they compare only between sites with like neighbours, and to about 0.03 electron. In our tests such counts followed large changes of a gradient, but not always those of about 10%.", "Where the asymmetry is near 1, Vzz's sign and axis say little.", "The remaining notes are on the crystal's structure and ground state.", "Its volume ends 6% smaller than in the measured structure from which it began. The calculation leaves out thermal and zero-point expansion."]}, "run_times": {"this_property": ["r²SCAN+rVV10 single point with electric field gradients (72 atoms, 80 k-points): 23 s on 16 vCPUs (Intel Xeon).", "r²SCAN+rVV10 single point (72 atoms, 80 k-points): 27 s on 16 vCPUs (Intel Xeon).", "Together these used 13 vCPU-minutes."]}}